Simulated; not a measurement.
{"formula": "GaO", "space_group": "Imm2", "property": "large polarons", "method": {"name": "r²SCAN, by Fröhlich's model and Feynman's solution of it, from the band masses, the Born charges and the vibrations at Γ", "program": "dft", "known_error": "In our tests on six simple semiconductors and halides, the electrons' coupling lay within 20% of the value that follows from measurements in five (listed by Devreese, arXiv:cond-mat/0004497) and was half of it in CuCl (whose measured phonon we took from memory), and holes, edges of d or f bands and compounds of Pb, Bi or Po weren't tested."}, "notes": ["Masses are in electron masses, at the polar phonons' energy from each band edge, and α is the Fröhlich coupling. The model leaves out short-range forces, which can trap a carrier whatever its α.", "Here k is in the reciprocal vectors of the cell that is given.", "The remaining notes are on the crystal's structure and ground state.", "The crystal lies 37 meV per atom above another structure of this formula, one from our own calculations in space group Pbca.", "The gap in r²SCAN is typically 20 to 30% too narrow, by our tests."], "values": {"electron_frohlich_coupling": 0.872, "electron_polaron_binding_meV": 58, "electron_polaron_mass_m_e": 0.31, "hole_frohlich_coupling": 1.48, "hole_polaron_binding_meV": 101, "hole_polaron_mass_m_e": 0.88, "mean_longitudinal_polar_phonon_meV": 66}, "structure": {"cell": {"a": 3.082, "b": 8.15, "c": 4.87}, "sites": [["Ga", "4d", 0, 0.1488, 0], ["O", "4d", 0, 0.2507, 0.3504]], "relaxed_in": "r²SCAN", "starting_structure": "a calculated one from the Alexandria database"}, "ground_state": {"method": "r²SCAN", "program": "dft", "energy_above_hull_meV_per_atom": 37, "magnetic_order": "none"}, "notes_on_the_results": {"notes": ["ε∞ is 4.10 and ε₀ is 7.62, and 1/ε∞ − 1/ε₀, as a mean over directions, is 0.113. The longitudinal polar modes that screen most lie between 34 and 89 meV.", "Electrons, at the zone-boundary point k = (0, 1, 0): the conductivity mass is 0.27, and α uses ⟨√m⟩² = 0.27. Summed over the polar modes, α is 0.87, and with a mean phonon of 66 meV the length √(ħ/2mω) is 14.6 Å. The polaron is bound by 58.2 meV, and its mass is 0.31.", "Holes, at a point near k = (0.13, 1, 0): the conductivity mass is 0.58, and α uses ⟨√m⟩² = 0.80. Summed over the polar modes, α is 1.48, and with a mean phonon of 67 meV the length √(ħ/2mω) is 8.4 Å. The polaron is bound by 101 meV, and its mass is 0.88. With the band's anisotropy, the coupling is taken to add to the polaron's mass as α = 2.10 would in a round band. By direction and band, the masses run from about 0.24 to 4.6 or more, so one mass stands for them only roughly. At the zone-boundary point k = (0, 1, 0) the valence bands are within 0.02 eV of this edge, which a parabola with that conductivity mass wouldn't be, so the holes' values are rough."]}, "run_times": {"this_property": ["r²SCAN DFPT Γ-point phonons, permittivity and Born charges with their ground state (4 atoms, 240 k-points, further k-points of its own for the field's response): 57 s on 4 vCPUs (AMD EPYC).", "r²SCAN single point with band energies, 3 runs (4 atoms, 135 k-points): from 6 s (bands at 1 k-point) to 10 s (bands at 99 k-points) on 4 vCPUs (AMD EPYC), summing to 24 s.", "Together these used 5.4 vCPU-minutes."]}}